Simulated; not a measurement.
{"conductor": "NiSi (MnP type)", "space_group": "Pnma", "boundary": "(101) twin boundary", "disorientation_deg": 85, "guest": "Ti in place of Ni", "series": ["The resistance that guests add to the (101) twin boundary of NiSi (MnP type)", "The resistance that Ti adds to conductors' grain boundaries"], "method": "Landauer transmission at zero bias between two semi-infinite perfect crystals, from plane-wave PAW DFT in our DFT code, in r²SCAN, PBEsol and LAK (the meta-GGA of Lebeda, Aschebrock and Kümmel), all on one structure. The junction's potential comes from a slab of 424 atoms, with about 15 Å or more of each crystal, k-points that span 38 Å or more, a Gaussian smearing of 0.1 eV and no search for lower electronic states. Each crystal's potential comes from a bulk run of its own. The plane waves fade out smoothly around 480 eV in r²SCAN, 360 eV in PBEsol and 570 eV in LAK. The conductance per area, G, is averaged over the electrons' energies at 300 K, with the atoms at rest, and is summed over 299 inequivalent k-points in r²SCAN, which the program refined. With G₁ and G₂ the perfect crystals' ballistic conductances, the specific resistance is 1/G − (1/G₁ + 1/G₂)/2, a formula that takes the arriving electrons' directions to be randomised. 1 fΩ m² is 10⁻¹⁵ Ω m². Those sizes and methods are of the cell with 0.99 guests per nm². The clean boundary has the same cutoffs, in its own repeat.", "structure_found_by": "The clean boundary is flat, ordered and at 0 K. 978 trials on interatomic potentials, ranked by the learned potential PET-MAD, proposed its forms, at the crystal's own composition. r²SCAN relaxed the best in a periodic bicrystal, whose boundaries are about 13 Å apart, and this is the lowest that ended soundly, or the simplest that ties with it. It was then set between two perfect crystals at r²SCAN's lattice, which were held at the offset of that bicrystal's grains, and r²SCAN relaxed the 20 Å between them again, in a slab with about 7 Å or more of each. At 0.99 guests per nm², a learned potential proposed the guest's sites, r²SCAN relaxed 8 of them, and the lowest sound one was taken. Every cell was relaxed as a bicrystal with guests at one of its two boundaries, whose grains could part and slide, and then between perfect crystals as the clean one was. The guests are an ordered array, and not a random one. The dilute guest had no moment over 0.1 μB, so no cell has spin.", "tests": "On 15 ordered grain boundaries in 11 conductors, 25 Å of each crystal in the slab changed the resistance by at most 0.5%. Relaxing a region about 10 Å thicker around each of those boundaries changed its resistance by at most 2%. As a second code, SIESTA with TBtrans repeated 200 of our smaller ordered boundaries in PBEsol, on the same structures and by the same formula. Of those, 95 had a guest, and 183 were drawn at random. It gave no result on 2 more. Our DFT code's whole resistance differed from SIESTA's by a median 1.3%, and by at most 20%. In seven null tests, in which the guest was the host's own atom in a shaken supercell, the resistance came within 1.5% of the clean boundary's, and our margin for a real change is twice that. Without the refined run, what the guests add in the main method moved by a median 0.2% of the clean boundary's resistance, and by at most 3%, in 51 cells of 19 cases. A null test at copper's coherent twin was then 3.6% off, so without that run the margin is 7% at a boundary that reflects under a tenth.", "lab_check": "We found no usable measurement of what a known amount of an impurity adds to a boundary's resistance. On elemental metals' clean boundaries this method missed its lab check, as in earlier studies, since real polycrystals resisted up to several times as much.", "doubts": ["Some of these results are doubtful; see the notes after them."], "the_dilute_site": {"about": "In r²SCAN, PBEsol and RPBE, on r²SCAN's structures, scaled to each method's lattice, at a fixed length and at 0 K. A negative energy favours the boundary over the guest's lowest such site in the bulk. In 20 tests, twice the area moved such an energy by about 0.04 eV on average (3 to 6% of the mean size), and by 0.2 eV at most. The lab check above isn't of these energies.", "sort": "in place of Ni", "distance_from_the_boundary's_plane_A": 0.06, "segregation_energy_eV": {"r²SCAN": -1.37, "PBEsol": -1.26, "RPBE": -1.07}}, "by_coverage": [{"guests_per_nm2": 0.99, "guests'_spacing_along_their_rows_and_between_those_A": [10.1, 10.0], "doubts": ["Some of these results are doubtful; see the notes after them."], "results": {"r²SCAN": {"specific_resistance_fOhm_m2": 1.7, "conductance_per_fOhm_m2": 0.3026, "perfect_crystal's_ballistic_conductance_per_fOhm_m2": 0.624, "percent_of_channels_reflected": 51.5, "program's_estimate_of_the_k_sum's_error_in_the_conductance_percent": 0.8}, "PBEsol": {"specific_resistance_fOhm_m2": 1.63, "conductance_per_fOhm_m2": 0.311, "perfect_crystal's_ballistic_conductance_per_fOhm_m2": 0.632, "percent_of_channels_reflected": 50.8, "program's_estimate_of_the_k_sum's_error_in_the_conductance_percent": 0.8}, "LAK": {"specific_resistance_fOhm_m2": 1.78, "conductance_per_fOhm_m2": 0.2944, "perfect_crystal's_ballistic_conductance_per_fOhm_m2": 0.618, "percent_of_channels_reflected": 52.3, "program's_estimate_of_the_k_sum's_error_in_the_conductance_percent": 0.8}}, "clean_boundary's_specific_resistance_fOhm_m2": {"r²SCAN": 1.67, "PBEsol": 1.61, "LAK": 1.75}, "added_resistance_fOhm_m2": {"r²SCAN": 0.03, "PBEsol": 0.03, "LAK": 0.02}, "added_as_percent_of_the_clean": {"r²SCAN": 2, "PBEsol": 2, "LAK": 1}, "agreement": "The change is within our margin of 3% in every method.", "in_r²SCAN": {"guest's_neighbours_within_1.25_times_its_shortest_bonds_A": {"Ni": [2.5, 2.64, 2.72, 2.73, 2.84], "Si": [2.55, 2.65, 2.68, 2.82, 2.84]}, "widening_over_the_clean_boundary_A": 0.08, "grains'_slide_from_the_start_A": 0.03, "largest_change_in_a_distance_under_3.5_A_from_the_start_A": 0.02, "guest's_Bader_charge_e": 1.45}, "notes_on_the_results": {"doubts": ["In r²SCAN and PBEsol and LAK this cell or the clean one lacks the second, refined self-consistent run, so their difference is less sure.", "In LAK: a crystal's potential in the slab strays from its bulk's by over 0.15 eV somewhere, so the slab may be too short."]}}], "the_boundary": {"about": "In r²SCAN, for the clean boundary in the periodic bicrystal. A bond joins unlike atoms within 2.94 Å. An atom is disturbed if its neighbours lie, as a root mean square, over a tenth of the shortest bond from their places in either grain.", "lattice_constants_A": [5.111, 3.345, 5.569], "energy_J_m2": 0.573, "excess_volume_A3_per_A2": 0.15, "repeat's_area_A2": 50.6, "the_boundary's_plane_is": "a glide plane", "disturbed_atoms_per_nm2": 39.6, "net_bonds_missing_per_nm2": 7.9, "shortest_distances_A": {"bicrystal": {"Ni–Ni": 2.54, "Ni–Si": 2.23, "Si–Si": 2.62}, "bulk": {"Ni–Ni": 2.64, "Ni–Si": 2.26, "Si–Si": 2.65}}}, "structure_at_0.99_guests_per_nm2": {"guest's_place_among_the_atoms_between_counted_from_0": 83, "repeat_in_the_plane_A": [[6.6893, 7.5588, 0.0], [-6.6893, 7.5588, 0.0]], "lower_crystal": {"fills_the_heights_below_A": 3.57, "vectors_A": [[3.3447, 0.0, 0.0], [0.0, 7.5588, 0.0], [0.0, -3.4559, 3.7655]], "atoms_A": [["Ni", 2.508, 11.928, 5.519], ["Ni", 4.18, 8.201, 5.461], ["Ni", 4.18, 6.975, 7.804], ["Ni", 2.508, 10.701, 7.862], ["Si", 2.508, 8.852, 3.884], ["Si", 4.18, 10.411, 6.302], ["Si", 4.18, 10.05, 9.44], ["Si", 2.508, 8.491, 7.021]]}, "atoms_between_A": [["Si", 2.508, 8.853, 3.883], ["Si", -4.18, 8.849, 3.885], ["Si", -0.837, 1.294, 3.883], ["Si", -0.839, 8.85, 3.884], ["Ni", -2.51, 2.872, 4.045], ["Ni", -2.509, 10.426, 4.046], ["Ni", 0.837, 2.87, 4.041], ["Ni", 0.833, 10.427, 4.043], ["Ni", -4.182, 6.597, 4.101], ["Ni", 2.508, 6.6, 4.097], ["Ni", -0.838, 6.598, 4.096], ["Ni", 5.855, 6.599, 4.098], ["Ni", 4.182, 8.209, 5.465], ["Ni", -2.508, 8.198, 5.473], ["Ni", -5.854, 8.201, 5.466], ["Ni", 0.833, 8.203, 5.468], ["Ni", 2.504, 11.928, 5.523], ["Ni", 2.509, 4.366, 5.516], ["Ni", -0.834, 4.371, 5.515], ["Ni", -0.838, 11.924, 5.519], ["Si", -2.51, 5.941, 5.671], ["Si", 4.181, 5.949, 5.665], ["Si", 0.837, 5.951, 5.673], ["Si", 0.834, 13.51, 5.685], ["Si", -2.51, 2.862, 6.313], ["Si", -2.506, 10.408, 6.308], ["Si", 0.84, 2.854, 6.304], ["Si", 0.829, 10.413, 6.308], ["Si", 2.507, 8.494, 7.027], ["Si", -0.832, 0.936, 7.035], ["Si", -4.189, 8.481, 7.036], ["Si", -0.833, 8.485, 7.045], ["Si", -0.841, 12.951, 7.637], ["Si", -0.823, 5.4, 7.638], ["Si", 2.52, 5.393, 7.637], ["Si", -4.207, 5.396, 7.663], ["Ni", 4.186, 6.979, 7.785], ["Ni", -2.514, 6.969, 7.789], ["Ni", 0.849, 6.981, 7.815], ["Ni", -5.868, 6.974, 7.83], ["Ni", -0.824, 3.138, 7.869], ["Ni", 2.516, 3.135, 7.863], ["Ni", 2.492, 10.702, 7.872], ["Ni", -0.84, 10.692, 7.878], ["Ni", -2.502, 4.768, 9.175], ["Ni", 0.859, 4.791, 9.19], ["Ni", 4.2, 4.756, 9.196], ["Ni", 0.775, 12.347, 9.238], ["Ni", 2.512, 8.483, 9.288], ["Ni", -4.2, 8.463, 9.294], ["Ni", -0.82, 0.916, 9.304], ["Ni", -0.833, 8.492, 9.311], ["Si", 4.198, 10.052, 9.431], ["Si", 0.85, 2.497, 9.441], ["Si", 0.822, 10.059, 9.47], ["Si", -2.528, 10.039, 9.476], ["Si", 4.193, 6.946, 10.021], ["Si", -2.502, 6.963, 10.027], ["Si", 0.84, 7.001, 10.109], ["Si", -5.866, 6.977, 10.144], ["Si", -0.809, 5.089, 10.736], ["Si", -4.189, 5.062, 10.745], ["Si", 2.516, 5.1, 10.781], ["Si", -0.868, 12.592, 10.92], ["Si", 2.561, 9.576, 11.385], ["Ni", 0.844, 3.551, 11.422], ["Ni", -2.475, 3.611, 11.427], ["Si", -0.831, 2.008, 11.469], ["Ni", -2.588, 11.135, 11.477], ["Ni", 0.865, 11.114, 11.477], ["Si", -4.203, 9.504, 11.492], ["Si", -0.849, 9.575, 11.521], ["Ni", -0.916, 7.244, 11.627], ["Ni", -4.07, 7.215, 11.628], ["Ni", 2.61, 7.262, 11.632], ["Ni", 5.745, 7.263, 11.642], ["Ni", -0.647, 4.952, 13.003], ["Ni", -4.255, 4.96, 13.009], ["Ni", 2.207, 4.971, 13.02], ["Si", -5.817, 6.896, 13.05], ["Si", 0.832, 6.869, 13.087], ["Si", -2.466, 6.491, 13.167], ["Si", 4.097, 7.986, 13.189], ["Ti", 4.659, 5.395, 13.307], ["Si", -2.489, 10.16, 13.507], ["Ni", 2.056, 8.911, 13.559], ["Si", -2.461, 3.121, 13.572], ["Si", 0.906, 3.105, 13.634], ["Si", 0.741, 10.884, 13.682], ["Ni", -0.62, 8.786, 13.702], ["Ni", -0.559, 1.225, 13.702], ["Ni", -4.36, 8.754, 13.709], ["Ni", 2.717, 3.49, 15.071], ["Ni", 2.561, 11.022, 15.087], ["Ni", -0.989, 11.019, 15.101], ["Ni", -0.816, 3.469, 15.108], ["Si", 2.592, 5.822, 15.175], ["Si", -4.148, 5.764, 15.187], ["Si", -0.804, 5.773, 15.19], ["Ni", -2.479, 7.372, 15.215], ["Ni", 0.851, 7.364, 15.265], ["Ni", -5.833, 7.302, 15.269], ["Ni", 4.387, 7.254, 15.281], ["Si", -0.702, 13.222, 15.468], ["Si", 2.58, 8.789, 15.826], ["Si", -4.142, 8.845, 15.951], ["Si", -0.803, 8.851, 15.976], ["Si", -0.763, 1.323, 15.986], ["Si", 0.93, 3.219, 16.601], ["Si", 0.849, 10.749, 16.606], ["Si", -2.479, 3.175, 16.637], ["Si", -2.489, 10.734, 16.754], ["Si", 0.884, 6.285, 17.229], ["Si", -2.459, 6.264, 17.226], ["Si", 0.903, 13.827, 17.313], ["Si", 4.24, 6.246, 17.332], ["Ni", -0.781, 4.713, 17.398], ["Ni", -4.125, 4.698, 17.409], ["Ni", 2.535, 4.719, 17.424], ["Ni", 4.202, 8.529, 17.491], ["Ni", 0.916, 8.56, 17.508], ["Ni", -5.786, 8.557, 17.528], ["Ni", -0.766, 12.227, 17.518], ["Ni", -2.478, 8.523, 17.538], ["Ni", -0.784, 6.913, 18.837], ["Ni", 2.545, 6.916, 18.854], ["Ni", -4.119, 6.912, 18.852], ["Ni", -2.462, 3.195, 18.9], ["Ni", 0.888, 3.199, 18.904], ["Ni", 5.914, 6.923, 18.896], ["Ni", 0.891, 10.748, 18.91], ["Ni", -2.458, 10.755, 18.97], ["Si", -0.792, 1.618, 19.058], ["Si", 2.56, 9.175, 19.076], ["Si", -0.776, 9.166, 19.073], ["Si", -4.131, 9.174, 19.102], ["Si", -0.786, 4.707, 19.667], ["Si", -4.123, 4.706, 19.678], ["Si", 2.545, 4.714, 19.694], ["Si", -0.775, 12.266, 19.751], ["Si", -5.788, 6.632, 20.43], ["Si", 0.877, 6.636, 20.415], ["Si", 4.225, 6.635, 20.42], ["Si", -2.45, 6.63, 20.413], ["Si", 0.887, 2.171, 21.046], ["Si", 0.889, 9.726, 21.049], ["Si", 4.232, 9.726, 21.037], ["Si", -2.457, 9.72, 21.075], ["Ni", 5.905, 8.154, 21.205], ["Ni", -0.784, 8.145, 21.208], ["Ni", 2.56, 8.146, 21.203], ["Ni", -4.13, 8.142, 21.212], ["Ni", 0.91, 11.977, 21.268], ["Ni", 0.874, 4.423, 21.252], ["Ni", -2.471, 11.981, 21.27], ["Ni", -2.451, 4.42, 21.249], ["Ni", -0.789, 2.815, 22.622], ["Ni", -0.782, 10.381, 22.632], ["Ni", 2.563, 10.376, 22.626], ["Ni", -4.133, 10.38, 22.633], ["Ni", -5.798, 6.647, 22.69], ["Ni", 0.883, 6.648, 22.681], ["Ni", 4.229, 6.647, 22.684], ["Ni", -2.454, 6.648, 22.678], ["Si", -0.783, 12.633, 22.843], ["Si", -0.787, 5.068, 22.843], ["Si", 2.551, 5.073, 22.845], ["Si", -4.12, 5.07, 22.845]], "upper_crystal": {"fills_the_heights_above_A": 23.157, "vectors_A": [[-3.3447, 0.0, 0.0], [0.0, -7.5588, 0.0], [0.0, 3.4559, 3.7655]], "atoms_A": [["Ni", 7.576, 3.195, 18.922], ["Ni", 5.904, 6.921, 18.864], ["Ni", 5.904, 8.148, 21.207], ["Ni", 7.576, 4.421, 21.265], ["Si", 7.576, 6.27, 17.286], ["Si", 5.904, 4.711, 19.705], ["Si", 5.904, 5.072, 22.843], ["Si", 7.576, 6.631, 20.424]]}}, "notes_on_the_results": {"doubts": ["Few or none of the search's random starts led straight to this form, so a lower one may well exist."]}, "run_times": ["r²SCAN relaxation between two leads, in our DFT code (148 atoms): 13 s on one H200.", "r²SCAN relaxation of a bicrystal and its third vector, in our DFT code, 2 runs (224 atoms): 136 to 293 s each on 32 vCPUs (AMD EPYC, Intel Xeon).", "r²SCAN relaxation between two leads, in our DFT code (296 atoms): 598 s on 32 vCPUs (AMD EPYC).", "r²SCAN transmission in our DFT code (424 atoms): 624 s on one H100.", "PBEsol transmission in our DFT code (424 atoms): 456 s on one H100.", "LAK transmission in our DFT code (424 atoms): 2,080 s on one H100.", "r²SCAN transmission in our DFT code (212 atoms): 3,014 s on 32 vCPUs (Intel Xeon).", "PBEsol transmission in our DFT code (212 atoms): 3,132 s on 32 vCPUs (AMD EPYC 9755).", "LAK transmission in our DFT code (212 atoms): 4,368 s on 32 vCPUs (AMD EPYC 9755)."]}